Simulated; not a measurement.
{"formula": "YRuCu", "space_group": "Imma", "property": "relaxed structure and formation energy", "method": {"name": "r²SCAN", "program": "dft", "known_error": "On alloys and other crystals with few anions or none in our tests, it missed measured formation enthalpies by 0.05 eV per atom and volumes by 1.5% on average. Its competing phases and elements may have used any of our builds. Put on one zero, their energies agreed within 0.13 meV per atom in nine of ten, but about one magnetic run in fifty ended in another state."}, "notes": ["A learned potential took the relaxation's first steps, and DFT finished it. No distortion of lower symmetry was looked for, except any that an order of spins or orbitals brings, so the crystal may be unstable against one.", "The hull is built from a list of measured and predicted phases of these elements, in the same method. Most of those were relaxed by a learned potential and then loosely by DFT, which in a few left the potential's cell as it was.", "In our tests the cohesive energies of 22 transition metals missed by 0.4 eV per atom on average, and a compound carries its elements' errors in proportion.", "The states at the Fermi level are averaged over about 0.1 eV.", "The formation energy is relative to hcp Y (ferromagnetic in r²SCAN, unlike the real metal; the moments lower that metal by about 40 meV per Y atom), hcp Ru and fcc Cu.", "Our list of phases has no other structure of this formula, so none was compared."], "values": {"formation_energy_eV_per_atom": -0.285, "energy_above_hull_meV_per_atom": 0, "cohesive_energy_eV_per_atom": 5.05, "band_gap_eV": 0.0, "states_at_fermi_level_per_eV_per_atom": 0.56, "unenhanced_sommerfeld_coefficient_mJ_per_K2_per_mol_of_atoms": 1.33, "density_g_per_cm3": 8.27, "volume_Å3_per_atom": 16.97, "magnetic_order": "none", "dimensions_of_bonding": 3, "is_polar": false, "nearest_neighbours_Å": {"Cu–Cu": 2.54, "Ru–Ru": 2.57, "Y–Ru": 3.02}, "neighbours": {"Y": "6 Ru (4 at 3.02 and 2 at 3.17 Å), 6 Cu (4 at 3.02 and 2 at 3.20 Å) and 4 Y (2 at 3.18 and 2 at 3.25 Å)", "Ru": "2 Ru at 2.57 Å, 4 Cu at 2.66 Å and 6 Y (4 at 3.02 and 2 at 3.17 Å) [icosahedron]", "Cu": "2 Cu at 2.54 Å, 4 Ru at 2.66 Å and 6 Y (4 at 3.02 and 2 at 3.20 Å) [icosahedron]"}, "lowest_mixture_of_other_formulas": [{"formula": "YCu2", "space_group": "Imma", "share_of_atoms": 0.5, "formation_energy_eV_per_atom": -0.244, "structure_is_from": "the Materials Project"}, {"formula": "YRu2", "space_group": "P6_3/mmc", "share_of_atoms": 0.5, "formation_energy_eV_per_atom": -0.314, "structure_is_from": "the Materials Project"}], "energy_above_that_mixture_meV_per_atom": -5}, "structure": {"cell": {"a": 5.087, "b": 5.147, "c": 7.78}, "sites": [["Y", "4e", 0, 0.25, 0.6275], ["Ru", "4a", 0, 0, 0], ["Cu", "4c", 0.25, 0.25, 0.25]], "relaxed_in": "r²SCAN", "before_relaxation": {"source": "a calculated one from the Alexandria database", "space_group": "Imma", "cell": {"a": 5.115, "b": 5.211, "c": 7.832}, "sites": [["Y", "4e", 0, 0.25, 0.627], ["Ru", "4a", 0, 0, 0], ["Cu", "4c", 0.25, 0.25, 0.25]]}}, "notes_on_the_results": {"notes": ["The relaxed crystal is itself among the listed phases, one from Alexandria.", "No lower state came from starting with parallel or opposed spins."]}, "run_times": {"relaxation_and_ground_state": ["The learned potential PET-MAD, first guess at the structure, which DFT may not use (6 atoms): 10 s on 4 vCPUs (Intel Xeon).", "r²SCAN single point, 10 runs: from 7 s (6 atoms, 300 k-points, light settings) to 25 s (12 atoms, 150 k-points, spin-polarised, light settings) on 4 vCPUs (AMD EPYC), summing to 2.5 min.", "r²SCAN single point, 2 runs (12 atoms, 192 k-points, spin-polarised, light settings): 13 to 19 s each on 16 vCPUs (AMD EPYC).", "r²SCAN relaxation (6 atoms, 384 k-points, 6 steps): 15 s on 4 vCPUs (AMD EPYC).", "r²SCAN single point with band energies (6 atoms, 432 k-points, bands at 322 k-points): 9 s on 16 vCPUs (AMD EPYC).", "Together these used 22 vCPU-minutes."]}}